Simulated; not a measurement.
{"series": "The ions of CoIₙ, in the gas", "what_changes": "the number of I ligands, n", "about": "These values are gathered from the members' own records, and the series may have further members that aren't given here. A pair of members is compared in the methods that have both. The methods disagree on it if two put it in opposite orders, each by more than any stated margin, and it's otherwise too close to tell if one is within that margin. Signs are counted likewise. A percentage is null where the mean size is within the margin. Agreement between methods doesn't show that they're right.", "quantities": [{"quantity": "the vertical ionisation energy, in eV", "methods_and_checks": ["Single points in PySCF, in a triple-zeta basis with diffuse functions (quadruple zeta for CCSD(T)), on ωB97X-D3(BJ) structures, with a shared spin–orbit shift and, unless the value is vertical, zero-point energy. A member may never have been made. The check that follows covers only the members that are marked as within it. On 24 measured vertical ionisation energies of transition metals' compounds (d⁰ and d¹⁰ halides and oxides, metallocenes and two carbonyls), ωB97M-V is off by a mean of 0.22 eV (2.3%), which passes the limit of 5% that was set beforehand, as do its trends."], "members": [{"member": "CoI", "note": "In r²SCAN-D4, CoI⁺ at the neutral's structure slid away from the electronic state that it started in.", "ωB97M-V": 8.39, "PBE0-D3(BJ)": 8.17, "r²SCAN-D4": 8.12, "B2GP-PLYP-D3(BJ)": 8.62, "CCSD(T)": 8.26}, {"member": "CoI2", "ωB97M-V": 9.7, "PBE0-D3(BJ)": 9.26, "r²SCAN-D4": 8.84, "B2GP-PLYP-D3(BJ)": 9.01, "CCSD(T)": 9.45}, {"member": "CoI3", "ωB97M-V": 8.88, "PBE0-D3(BJ)": 8.87, "r²SCAN-D4": 8.87, "B2GP-PLYP-D3(BJ)": 8.73, "CCSD(T)": 8.95}], "agreement": {"margin": 0.05, "all methods": {"on_each_member's_sign": {"agree": 3, "disagree": 0}, "on_each_pair's_order": {"agree": 2, "disagree": 0, "too_close_to_tell": 1}}, "PBE0-D3(BJ) against ωB97M-V": {"on_each_member's_sign": {"agree": 3, "disagree": 0}, "on_each_pair's_order": {"agree": 3, "disagree": 0}, "mean_difference": -0.223, "mean_absolute_difference_as_percent_of_the_mean_size": 2.5, "mean_absolute_difference_in_changes_between_members_as_percent_of_their_mean_size": 32.8}, "r²SCAN-D4 against ωB97M-V": {"on_each_member's_sign": {"agree": 3, "disagree": 0}, "on_each_pair's_order": {"agree": 2, "disagree": 0, "too_close_to_tell": 1}, "mean_difference": -0.38, "mean_absolute_difference_as_percent_of_the_mean_size": 4.2, "mean_absolute_difference_in_changes_between_members_as_percent_of_their_mean_size": 64.9}, "B2GP-PLYP-D3(BJ) against ωB97M-V": {"on_each_member's_sign": {"agree": 3, "disagree": 0}, "on_each_pair's_order": {"agree": 3, "disagree": 0}, "mean_difference": -0.203, "mean_absolute_difference_as_percent_of_the_mean_size": 4.0, "mean_absolute_difference_in_changes_between_members_as_percent_of_their_mean_size": 70.2}, "CCSD(T) against ωB97M-V": {"on_each_member's_sign": {"agree": 3, "disagree": 0}, "on_each_pair's_order": {"agree": 3, "disagree": 0}, "mean_difference": -0.103, "mean_absolute_difference_as_percent_of_the_mean_size": 1.7, "mean_absolute_difference_in_changes_between_members_as_percent_of_their_mean_size": 24.4}}}, {"quantity": "the adiabatic ionisation energy, in eV", "methods_and_checks": ["Single points in PySCF, in a triple-zeta basis with diffuse functions (quadruple zeta for CCSD(T)), on ωB97X-D3(BJ) structures, with a shared spin–orbit shift and, unless the value is vertical, zero-point energy. A member may never have been made. Each ion has the lowest form that any start reached. Other isomers weren't searched for, and may lie lower. The check that follows covers only the members that are marked as within it. On 23 measured adiabatic ionisation energies of transition metals' compounds (small oxides, carbonyls, Cp compounds and three monofluorides), ωB97M-V is off by a mean of 0.22 eV (2.9%), which passes the limit of 5% that was set beforehand, as do its trends."], "members": [{"member": "CoI", "note": "In PBE0-D3(BJ) and r²SCAN-D4, CoI⁺ slid away from the electronic state that it started in.", "ωB97M-V": 8.39, "PBE0-D3(BJ)": 8.12, "r²SCAN-D4": 8.1, "B2GP-PLYP-D3(BJ)": 8.62, "CCSD(T)": 8.26}, {"member": "CoI2", "note": "The methods disagree on the spin of CoI2⁺: the triplet is lower in ωB97M-V, by up to 0.15 eV. The relaxed CoI2⁺ is taken as the quintet in every method.", "ωB97M-V": 9.69, "PBE0-D3(BJ)": 9.25, "r²SCAN-D4": 8.83, "B2GP-PLYP-D3(BJ)": 9.0, "CCSD(T)": 9.44}, {"member": "CoI3", "note": "CoI3⁺ has 1 new I–I contact at a bonding distance (2.65 Å). So this value isn't comparable with an intact ion's. In r²SCAN-D4 the adiabatic ionisation energy is above the vertical one, by up to 0.15 eV in electronic energy, which a method's own lowest structures and states couldn't give. These are single points on ωB97X-D3(BJ)'s, so at least one of the two values is poor there.", "ωB97M-V": 8.35, "PBE0-D3(BJ)": 8.63, "r²SCAN-D4": 9.2, "B2GP-PLYP-D3(BJ)": 8.8, "CCSD(T)": 8.64}], "agreement": {"margin": 0.05, "all methods": {"on_each_member's_sign": {"agree": 3, "disagree": 0}, "on_each_pair's_order": {"agree": 1, "disagree": 1, "too_close_to_tell": 1}}, "PBE0-D3(BJ) against ωB97M-V": {"on_each_member's_sign": {"agree": 3, "disagree": 0}, "on_each_pair's_order": {"agree": 2, "disagree": 0, "too_close_to_tell": 1}, "mean_difference": -0.143, "mean_absolute_difference_as_percent_of_the_mean_size": 3.7, "mean_absolute_difference_in_changes_between_members_as_percent_of_their_mean_size": 53.7}, "r²SCAN-D4 against ωB97M-V": {"on_each_member's_sign": {"agree": 3, "disagree": 0}, "on_each_pair's_order": {"agree": 1, "disagree": 1, "too_close_to_tell": 1}, "mean_difference": -0.1, "mean_absolute_difference_as_percent_of_the_mean_size": 7.6, "mean_absolute_difference_in_changes_between_members_as_percent_of_their_mean_size": 127.6}, "B2GP-PLYP-D3(BJ) against ωB97M-V": {"on_each_member's_sign": {"agree": 3, "disagree": 0}, "on_each_pair's_order": {"agree": 2, "disagree": 0, "too_close_to_tell": 1}, "mean_difference": -0.00333, "mean_absolute_difference_as_percent_of_the_mean_size": 5.2, "mean_absolute_difference_in_changes_between_members_as_percent_of_their_mean_size": 85.1}, "CCSD(T) against ωB97M-V": {"on_each_member's_sign": {"agree": 3, "disagree": 0}, "on_each_pair's_order": {"agree": 2, "disagree": 0, "too_close_to_tell": 1}, "mean_difference": -0.03, "mean_absolute_difference_as_percent_of_the_mean_size": 2.5, "mean_absolute_difference_in_changes_between_members_as_percent_of_their_mean_size": 40.3}}}, {"quantity": "the adiabatic electron affinity, in eV", "methods_and_checks": ["Single points in PySCF, in a triple-zeta basis with diffuse functions (quadruple zeta for CCSD(T)), on ωB97X-D3(BJ) structures, with a shared spin–orbit shift and, unless the value is vertical, zero-point energy. A member may never have been made. Each ion has the lowest form that any start reached. Other isomers weren't searched for, and may lie lower. The check that follows covers only the members that are marked as within it. On 36 measured adiabatic electron affinities of transition metals' compounds (mostly oxides and carbonyls, with only two halides), ωB97M-V is off by a mean of 0.20 eV (9.8%), which passes the limit of 12% that was set beforehand, as do its trends."], "members": [{"member": "CoI", "note": "The methods disagree on the spin of CoI⁻: the doublet is lower in B2GP-PLYP-D3(BJ), by up to 0.13 eV. The relaxed CoI⁻ is taken as the quartet in every method.", "ωB97M-V": 1.44, "PBE0-D3(BJ)": 1.55, "r²SCAN-D4": 1.69, "B2GP-PLYP-D3(BJ)": 0.99, "CCSD(T)": 1.55}, {"member": "CoI2", "ωB97M-V": 2.92, "PBE0-D3(BJ)": 2.74, "r²SCAN-D4": 2.75, "B2GP-PLYP-D3(BJ)": 3.14, "CCSD(T)": 2.81}, {"member": "CoI3", "note": "ωB97M-V is 0.41 eV from CCSD(T) for this value, so the main value is unsure.", "ωB97M-V": 4.67, "PBE0-D3(BJ)": 4.25, "r²SCAN-D4": 3.7, "B2GP-PLYP-D3(BJ)": 4.15, "CCSD(T)": 4.26}], "agreement": {"margin": 0.05, "all methods": {"on_each_member's_sign": {"agree": 3, "disagree": 0}, "on_each_pair's_order": {"agree": 3, "disagree": 0}}, "PBE0-D3(BJ) against ωB97M-V": {"on_each_member's_sign": {"agree": 3, "disagree": 0}, "on_each_pair's_order": {"agree": 3, "disagree": 0}, "mean_difference": -0.163, "mean_absolute_difference_as_percent_of_the_mean_size": 7.9, "mean_absolute_difference_in_changes_between_members_as_percent_of_their_mean_size": 16.4}, "r²SCAN-D4 against ωB97M-V": {"on_each_member's_sign": {"agree": 3, "disagree": 0}, "on_each_pair's_order": {"agree": 3, "disagree": 0}, "mean_difference": -0.297, "mean_absolute_difference_as_percent_of_the_mean_size": 15.4, "mean_absolute_difference_in_changes_between_members_as_percent_of_their_mean_size": 37.8}, "B2GP-PLYP-D3(BJ) against ωB97M-V": {"on_each_member's_sign": {"agree": 3, "disagree": 0}, "on_each_pair's_order": {"agree": 3, "disagree": 0}, "mean_difference": -0.25, "mean_absolute_difference_as_percent_of_the_mean_size": 13.2, "mean_absolute_difference_in_changes_between_members_as_percent_of_their_mean_size": 22.9}, "CCSD(T) against ωB97M-V": {"on_each_member's_sign": {"agree": 3, "disagree": 0}, "on_each_pair's_order": {"agree": 3, "disagree": 0}, "mean_difference": -0.137, "mean_absolute_difference_as_percent_of_the_mean_size": 7.0, "mean_absolute_difference_in_changes_between_members_as_percent_of_their_mean_size": 16.1}}}, {"quantity": "the peak of the total cross section for ionisation by electrons, in Å²", "methods_and_checks": ["The binary-encounter-Bethe (BEB) model, on PySCF's Hartree–Fock orbitals with its threshold moved to DFT's ionisation energy, or on G₀W₀'s levels from ωB97X-D3(BJ). Both have core potentials beyond Ne. On 1 measured peak cross section of a transition metal's compound, BEB on Hartree–Fock's levels is off by 0.30 Å² (2.0%), but that is too few to judge."], "members": [{"member": "CoI", "BEB on Hartree–Fock's levels": 9.23, "BEB on G₀W₀'s levels": 9.14}, {"member": "CoI2", "BEB on Hartree–Fock's levels": 13.1, "BEB on G₀W₀'s levels": 13.8}, {"member": "CoI3", "BEB on Hartree–Fock's levels": 17.3, "BEB on G₀W₀'s levels": 19.2}], "agreement": {"BEB on G₀W₀'s levels against BEB on Hartree–Fock's levels": {"on_each_member's_sign": {"agree": 3, "disagree": 0}, "on_each_pair's_order": {"agree": 3, "disagree": 0}, "mean_difference": 0.837, "mean_absolute_difference_as_percent_of_the_mean_size": 6.8, "mean_absolute_difference_in_changes_between_members_as_percent_of_their_mean_size": 24.7}}}, {"quantity": "the mean static electronic polarisability, in Å³", "methods_and_checks": ["ωB97M-V without its VV10 term, in PySCF, with all electrons in x2c-TZVPPall and diffuse functions. The polarisability is the electronic part alone, from the dipole in small static fields. The check that follows covers only the members that are marked as within it. On 16 measured polarisabilities (of hydrides, halides, three metallocenes and OsO4), ωB97M-V is off by a mean of 0.31 Å³ (3.6%), which passes the limit of 6% that was set beforehand, as do its trends."], "members": [{"member": "CoI", "ωB97M-V": 10.0}, {"member": "CoI2", "ωB97M-V": 15.3}, {"member": "CoI3", "ωB97M-V": 24.3}]}]}